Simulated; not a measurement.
{"material": "amorphous Be₀.₈Si₀.₂O₁.₂ on monolayer WS₂", "family": "amorphous insulators on monolayer channels", "design": {"channel": "WS2", "host": "Be", "guest": "Si", "share": 0.2, "nitrogen": 0}, "what": "one periodic stack of amorphous Be₀.₈Si₀.₂O₁.₂ and monolayer WS₂, with two interfaces", "formula": "Be56W12H8O88S24Si14", "method": "A stack is periodic, with one perfect trigonal prismatic sheet of 12 formula units between the two faces of a film of the insulator. The film was melted and quenched alone by the learned potential PET-MAD, with every mass set to 25 u, and four hydrogens on each face, which extra anions balance (two H₂O in an oxide). Restraints kept it within 21 Å, the anions apart, and each hydrogen on an anion near its face. That potential, with D3's dispersion, laid the sheet on the film and set the stack's height. Then r²SCAN+rVV10 relaxed its atoms for up to about eight steps at Γ, and r²SCAN at one other k-point lined up the sheet and the film's middle by the potentials at their atoms. The insulator's edges are medians over 6 cells of the glass alone, which PET-MAD quenched and r²SCAN relaxed. They are from PBE0 with 1/ε∞ of exact exchange, in one snapshot of PET-MAD's zero-point and 300 K vibrations. The sheet is cut from the 2H crystal, as r²SCAN+rVV10 relaxes that. Its edges are the free sheet's in HSE06, each moved as spin–orbit coupling moves r²SCAN's. The code is our DFT code, but for the crystal, the spin–orbit shifts and the glass's ε∞, which are VASP's.", "check_against_measurements": {"summary": "This method failed its check, against 20 barriers for holes by photoemission on MoS₂ and WS₂ of one or more layers. A change of insulator was 1.31 eV off (root mean square), where 0.5 was allowed and predicting no change gives 1.28. The values were 1.0 eV off, and the worst, one each of TiO₂ and ZnO, 2.5 eV. Three changes of channel on silica were 0.95 eV off, against 0.57. Six conduction edges by internal photoemission were from 0.4 eV too low to 1.4 eV too high. These figures are from before hydrogen was tethered to the anions in the melt. The channel's gap, which the barrier for electrons subtracts, is unchecked, as are the density, the permittivity and the bonds.", "properties": {}}, "caveats": ["The barriers rest on the dipoles of the film's faces, which the potential and the assumed amount of hydrogen set, and the standard errors leave that out. The potential feels no long-range field, and nothing keeps a film unpolarised. So a stack's barriers are for the film's middle, between faces whose own can differ by 2 eV. An insulator that is grown on a sheet may meet it quite differently, and its screening of the sheet's gap isn't included.", "A stack has a gap if r²SCAN gives it over 0.3 eV at its one k-point. The others are averaged in, and the mean is unsound if they are the majority.", "By our own rule, a cell is partly crystallised if its cations' strongest Bragg peak is over half a perfect crystal's. Glassy ones have 0.15 to 0.4 of it, and some lie between.", "The hybrid's gaps of these glasses can miss those of real films by about 2 eV either way. Silica's is 9.9 eV against a measured 8.9 (Afanas'ev and Stesmans, 2000).", "The quick quench leaves defects in some films, such as molecules of water, or silicon with under four anions."], "this_stack": {"electron_barrier_ev": 2.868, "hole_barrier_ev": 3.396, "r2scan_gap_at_one_k_point_ev": 2.465}, "mean_of_all_stacks": {"electron_barrier_ev": 2.983, "hole_barrier_ev": 3.281, "percent_with_a_gap": 100.0}, "partly_crystallised": false, "strongest_bragg_peak_of_the_cations": 0.217, "closest_pair_across_without_hydrogen": {"atoms": "S–O", "angstrom": 3.04}, "hydrogens_on_no_anion": 0, "oxygens_with_two_or_more_hydrogens": 0, "silicons_with_under_four_anions": 0, "quench_ps": 15.3, "structure_from_learned_potential": {"lattice_angstrom": [[10.97, 0.0, 0.0], [-5.485, 9.5, 0.0], [0.0, 0.0, 24.103]], "sites_fractional": [["W", 0.1693, 0.6731, 0.0707], ["S", 0.8356, 0.3393, 0.006], ["S", 0.836, 0.339, 0.1355], ["W", 0.3361, 0.0054, 0.0701], ["S", 0.002, 0.6725, 0.006], ["S", 0.0026, 0.6736, 0.1356], ["W", 0.1686, 0.1726, 0.0701], ["S", 0.8352, 0.8383, 0.0055], ["S", 0.8364, 0.8409, 0.1349], ["W", 0.3362, 0.5061, 0.0711], ["S", 0.0021, 0.1731, 0.0054], ["S", 0.0022, 0.1728, 0.1348], ["W", 0.5023, 0.8397, 0.0708], ["S", 0.1699, 0.5063, 0.0061], ["S", 0.1687, 0.5056, 0.1354], ["W", 0.5017, 0.3387, 0.0714], ["S", 0.1687, 0.0057, 0.0052], ["S", 0.1696, 0.0059, 0.1342], ["W", 0.6693, 0.673, 0.0711], ["S", 0.3362, 0.3399, 0.0061], ["S", 0.3339, 0.3382, 0.1357], ["W", 0.8354, 0.0061, 0.0701], ["S", 0.5033, 0.6733, 0.0068], ["S", 0.5027, 0.6732, 0.1359], ["W", 0.6689, 0.1722, 0.0707], ["S", 0.3357, 0.8385, 0.0054], ["S", 0.3357, 0.8398, 0.1355], ["W", 0.8363, 0.5057, 0.0711], ["S", 0.503, 0.1738, 0.006], ["S", 0.5018, 0.1717, 0.1355], ["W", 0.0021, 0.8391, 0.0704], ["S", 0.6689, 0.505, 0.0072], ["S", 0.6698, 0.5065, 0.1361], ["W", 0.002, 0.3389, 0.0704], ["S", 0.6684, 0.0057, 0.0053], ["S", 0.6695, 0.0063, 0.1354], ["O", 0.8115, 0.1189, 0.3838], ["Si", 0.8147, 0.8731, 0.6944], ["O", 0.9195, 0.3435, 0.5491], ["O", 0.5554, 0.6345, 0.3913], ["Be", 0.5263, 0.745, 0.6733], ["Be", 0.1499, 0.1808, 0.5687], ["Be", 0.504, 0.9473, 0.8509], ["Be", 0.7405, 0.4948, 0.5685], ["O", 0.1844, 0.4959, 0.6088], ["Si", 0.398, 0.267, 0.769], ["O", 0.8766, 0.8347, 0.8383], ["O", 0.2459, 0.7275, 0.7363], ["O", 0.2954, 0.0053, 0.4939], ["O", 0.0563, 0.5097, 0.4624], ["O", 0.8518, 0.9829, 0.6414], ["O", 0.8016, 0.2824, 0.8422], ["Be", 0.5228, 0.8867, 0.3911], ["O", 0.0452, 0.6661, 0.6685], ["O", 0.1326, 0.1679, 0.8917], ["O", 0.0335, 0.2152, 0.5874], ["Be", 0.924, 0.5715, 0.7751], ["Be", 0.9795, 0.6506, 0.6075], ["Be", 0.178, 0.0943, 0.8477], ["Be", 0.0149, 0.3058, 0.7101], ["O", 0.2811, 0.4717, 0.4229], ["O", 0.6429, 0.007, 0.812], ["Be", 0.4299, 0.6083, 0.4303], ["O", 0.5233, 0.2777, 0.2769], ["O", 0.5096, 0.6705, 0.4931], ["O", 0.657, 0.2057, 0.6664], ["O", 0.0666, 0.0269, 0.7921], ["Be", 0.4997, 0.5171, 0.7084], ["O", 0.0653, 0.6282, 0.5634], ["Be", 0.5701, 0.1738, 0.6088], ["Be", 0.0227, 0.867, 0.8147], ["O", 0.266, 0.169, 0.7251], ["Be", 0.9662, 0.9173, 0.3985], ["O", 0.8519, 0.5639, 0.2982], ["O", 0.8227, 0.603, 0.6137], ["O", 0.3977, 0.7435, 0.4249], ["Si", 0.2611, 0.0832, 0.6664], ["O", 0.6198, 0.9504, 0.4501], ["O", 0.8885, 0.5854, 0.4075], ["O", 0.6478, 0.3159, 0.5685], ["O", 0.051, 0.3695, 0.8814], ["Be", 0.5806, 0.2243, 0.4459], ["Be", 0.282, 0.3506, 0.3927], ["Be", 0.9878, 0.5023, 0.52], ["O", 0.907, 0.8058, 0.2565], ["O", 0.1527, 0.7823, 0.4348], ["O", 0.1673, 0.197, 0.4025], ["Be", 0.215, 0.7708, 0.6733], ["O", 0.1693, 0.4535, 0.7222], ["Be", 0.2027, 0.6401, 0.5895], ["O", 0.1548, 0.2873, 0.7969], ["Si", 0.7667, 0.9752, 0.3489], ["O", 0.9494, 0.3629, 0.6605], ["O", 0.9099, 0.8016, 0.6929], ["Si", 0.9494, 0.4288, 0.8567], ["O", 0.3809, 0.9088, 0.3693], ["Be", 0.1559, 0.9098, 0.4648], ["Be", 0.1182, 0.1583, 0.7506], ["O", 0.1998, 0.9189, 0.685], ["O", 0.4663, 0.0516, 0.8797], ["Be", 0.2073, 0.8184, 0.7741], ["Be", 0.9096, 0.1864, 0.542], ["O", 0.4028, 0.3797, 0.3506], ["Si", 0.2689, 0.7634, 0.3994], ["O", 0.636, 0.4419, 0.3634], ["O", 0.4247, 0.1768, 0.6507], ["O", 0.9049, 0.1151, 0.8346], ["O", 0.6371, 0.6056, 0.2876], ["O", 0.3949, 0.826, 0.5273], ["Be", 0.5526, 0.5287, 0.3488], ["O", 0.4195, 0.5768, 0.6758], ["Be", 0.797, 0.6632, 0.2755], ["Be", 0.7461, 0.6364, 0.6638], ["O", 0.5645, 0.8543, 0.6198], ["O", 0.0437, 0.1813, 0.7007], ["Be", 0.1855, 0.1032, 0.3604], ["Be", 0.772, 0.3219, 0.5265], ["Be", 0.4066, 0.055, 0.3642], ["O", 0.5392, 0.1899, 0.3841], ["O", 0.3073, 0.5742, 0.8041], ["O", 0.302, 0.7679, 0.6264], ["O", 0.3267, 0.1237, 0.3411], ["Be", 0.3503, 0.0348, 0.8379], ["O", 0.9017, 0.5177, 0.8941], ["Si", 0.6402, 0.662, 0.5197], ["O", 0.5996, 0.73, 0.8186], ["Be", 0.791, 0.5439, 0.8657], ["O", 0.7587, 0.0624, 0.5586], ["Be", 0.6363, 0.8694, 0.776], ["Be", 0.2619, 0.5144, 0.6648], ["Si", 0.7702, 0.1063, 0.4502], ["Be", 0.7999, 0.2862, 0.6951], ["O", 0.6026, 0.8913, 0.339], ["O", 0.0506, 0.9614, 0.343], ["O", 0.7146, 0.2188, 0.4702], ["Be", 0.4404, 0.8736, 0.5933], ["O", 0.7289, 0.7987, 0.5585], ["O", 0.6384, 0.5149, 0.7017], ["Be", 0.5464, 0.2249, 0.6932], ["O", 0.0463, 0.7645, 0.7733], ["Be", 0.9045, 0.9714, 0.8067], ["Be", 0.9552, 0.503, 0.6797], ["O", 0.702, 0.6073, 0.891], ["O", 0.8624, 0.0089, 0.2939], ["O", 0.3591, 0.9365, 0.7906], ["O", 0.7807, 0.5395, 0.8026], ["Be", 0.0281, 0.3664, 0.6015], ["Si", 0.9774, 0.9595, 0.2822], ["Be", 0.6987, 0.7297, 0.4145], ["Be", 0.0374, 0.6093, 0.4209], ["Be", 0.3879, 0.9632, 0.5291], ["O", 0.4077, 0.4191, 0.7607], ["Be", 0.015, 0.1222, 0.6418], ["O", 0.7977, 0.9307, 0.7539], ["Si", 0.4398, 0.6634, 0.846], ["Be", 0.0397, 0.7933, 0.7062], ["Be", 0.5541, 0.3544, 0.5313], ["O", 0.3418, 0.1774, 0.8258], ["Be", 0.4028, 0.8456, 0.7501], ["O", 0.4836, 0.2654, 0.4811], ["O", 0.6734, 0.7408, 0.6722], ["Be", 0.7937, 0.5155, 0.3585], ["O", 0.1574, 0.6109, 0.3736], ["Be", 0.7261, 0.7189, 0.8453], ["O", 0.8248, 0.4954, 0.5111], ["O", 0.809, 0.8722, 0.3886], ["Be", 0.1839, 0.574, 0.7663], ["Si", 0.0671, 0.2409, 0.8554], ["O", 0.2052, 0.1875, 0.5112], ["O", 0.6005, 0.5103, 0.5474], ["O", 0.8487, 0.2197, 0.7443], ["O", 0.4754, 0.0337, 0.5803], ["Be", 0.3253, 0.1575, 0.4951], ["O", 0.101, 0.0882, 0.2471], ["Si", 0.7899, 0.1549, 0.8048], ["Be", 0.7006, 0.4565, 0.7465], ["O", 0.5479, 0.2819, 0.7523], ["Si", 0.7195, 0.9244, 0.5922], ["O", 0.1715, 0.942, 0.8611], ["Si", 0.4878, 0.288, 0.3425], ["O", 0.5228, 0.8294, 0.7304], ["Be", 0.1598, 0.5013, 0.4236], ["O", 0.7451, 0.6746, 0.4672], ["Be", 0.4865, 0.808, 0.4854], ["O", 0.9222, 0.1414, 0.4783], ["O", 0.0478, 0.9573, 0.4521], ["Be", 0.8165, 0.581, 0.4624], ["O", 0.8396, 0.4575, 0.722], ["O", 0.1562, 0.0981, 0.6227], ["O", 0.0322, 0.5232, 0.8012], ["O", 0.4325, 0.7949, 0.8695], ["Be", 0.2684, 0.4336, 0.7706], ["Be", 0.0895, 0.1265, 0.4608], ["O", 0.4323, 0.5476, 0.8915], ["H", 0.9525, 0.6083, 0.295], ["H", 0.1789, 0.0798, 0.2335], ["H", 0.6006, 0.6599, 0.2705], ["H", 0.5912, 0.3661, 0.2607], ["H", 0.3442, 0.4907, 0.9103], ["H", 0.1564, 0.9085, 0.8988], ["H", 0.4929, 0.0992, 0.9148], ["H", 0.605, 0.5513, 0.9026]]}, "structure_after_r2scan": {"lattice_angstrom": [[10.97, 0.0, 0.0], [-5.485, 9.5, 0.0], [0.0, 0.0, 24.103]], "sites_fractional": [["W", 0.2514, 0.7354, 0.0747], ["S", 0.9183, 0.4017, 0.0102], ["S", 0.9174, 0.4011, 0.1405], ["W", 0.4183, 0.0679, 0.0743], ["S", 0.0842, 0.7342, 0.0094], ["S", 0.0849, 0.736, 0.1399], ["W", 0.2507, 0.2349, 0.0747], ["S", 0.9172, 0.9013, 0.0088], ["S", 0.9181, 0.9029, 0.1384], ["W", 0.4181, 0.5682, 0.0749], ["S", 0.0847, 0.2366, 0.0099], ["S", 0.0839, 0.2345, 0.1399], ["W", 0.5843, 0.9013, 0.0746], ["S", 0.2504, 0.5677, 0.0099], ["S", 0.2517, 0.569, 0.14], ["W", 0.5846, 0.4013, 0.0753], ["S", 0.2514, 0.0686, 0.0091], ["S", 0.2517, 0.0676, 0.1391], ["W", 0.7511, 0.735, 0.0746], ["S", 0.4184, 0.4012, 0.0101], ["S", 0.4172, 0.4011, 0.1402], ["W", 0.9179, 0.0689, 0.0741], ["S", 0.5842, 0.7345, 0.0094], ["S", 0.5846, 0.735, 0.14], ["W", 0.7513, 0.2349, 0.0749], ["S", 0.4178, 0.901, 0.0093], ["S", 0.4181, 0.9018, 0.1398], ["W", 0.9181, 0.5681, 0.0753], ["S", 0.5853, 0.2358, 0.0096], ["S", 0.5844, 0.2341, 0.1399], ["W", 0.0843, 0.9015, 0.0741], ["S", 0.752, 0.5676, 0.0106], ["S", 0.7512, 0.5687, 0.1405], ["W", 0.0842, 0.4015, 0.0753], ["S", 0.7504, 0.0683, 0.0092], ["S", 0.7515, 0.0679, 0.1397], ["O", 0.7897, 0.1043, 0.3821], ["Si", 0.8064, 0.868, 0.6937], ["O", 0.9018, 0.3304, 0.5478], ["O", 0.5334, 0.6164, 0.392], ["Be", 0.5134, 0.7318, 0.6736], ["Be", 0.1314, 0.166, 0.5674], ["Be", 0.4867, 0.9383, 0.8491], ["Be", 0.7257, 0.483, 0.5666], ["O", 0.1675, 0.4809, 0.6078], ["Si", 0.3791, 0.2503, 0.7689], ["O", 0.8569, 0.8198, 0.8376], ["O", 0.228, 0.7131, 0.7361], ["O", 0.2776, 0.9903, 0.4932], ["O", 0.0364, 0.4955, 0.4608], ["O", 0.8297, 0.9741, 0.6403], ["O", 0.7825, 0.2699, 0.8419], ["Be", 0.5036, 0.8697, 0.3891], ["O", 0.0284, 0.6573, 0.6679], ["O", 0.1156, 0.1566, 0.8916], ["O", 0.0145, 0.2001, 0.5859], ["Be", 0.9059, 0.5595, 0.7741], ["Be", 0.9635, 0.6423, 0.6072], ["Be", 0.159, 0.0801, 0.8487], ["Be", 0.9996, 0.2939, 0.7095], ["O", 0.2596, 0.4537, 0.4224], ["O", 0.6255, 0.9964, 0.8108], ["Be", 0.4083, 0.5906, 0.4303], ["O", 0.5092, 0.2566, 0.2775], ["O", 0.4929, 0.6586, 0.4927], ["O", 0.6414, 0.1955, 0.6653], ["O", 0.0492, 0.0149, 0.7932], ["Be", 0.4756, 0.4962, 0.7082], ["O", 0.0469, 0.6148, 0.5632], ["Be", 0.5522, 0.1617, 0.6082], ["Be", 0.0037, 0.8535, 0.8144], ["O", 0.2479, 0.1524, 0.7248], ["Be", 0.9457, 0.8974, 0.3977], ["O", 0.8172, 0.5378, 0.2928], ["O", 0.8046, 0.5916, 0.6128], ["O", 0.3776, 0.7272, 0.424], ["Si", 0.2473, 0.0719, 0.665], ["O", 0.5991, 0.9359, 0.448], ["O", 0.8693, 0.5716, 0.4041], ["O", 0.6318, 0.3042, 0.5675], ["O", 0.0326, 0.3575, 0.8812], ["Be", 0.5597, 0.209, 0.446], ["Be", 0.26, 0.3324, 0.3915], ["Be", 0.9701, 0.49, 0.5188], ["O", 0.8813, 0.7862, 0.2554], ["O", 0.135, 0.7674, 0.4329], ["O", 0.1459, 0.1781, 0.4003], ["Be", 0.2009, 0.7598, 0.6723], ["O", 0.1543, 0.4415, 0.7212], ["Be", 0.1845, 0.6247, 0.5889], ["O", 0.1347, 0.2744, 0.7962], ["Si", 0.7487, 0.9604, 0.3477], ["O", 0.9337, 0.352, 0.6597], ["O", 0.9339, 0.8422, 0.6918], ["Si", 0.9314, 0.417, 0.8564], ["O", 0.3619, 0.8908, 0.3662], ["Be", 0.1378, 0.8939, 0.4636], ["Be", 0.0989, 0.1433, 0.7502], ["O", 0.1971, 0.9098, 0.6834], ["O", 0.4499, 0.0414, 0.8807], ["Be", 0.1895, 0.8022, 0.7752], ["Be", 0.8908, 0.1726, 0.5402], ["O", 0.3818, 0.3613, 0.3501], ["Si", 0.25, 0.7472, 0.3974], ["O", 0.6152, 0.4251, 0.363], ["O", 0.4105, 0.1724, 0.6491], ["O", 0.8869, 0.1026, 0.8344], ["O", 0.6145, 0.6021, 0.2911], ["O", 0.3791, 0.8136, 0.5266], ["Be", 0.5308, 0.5122, 0.3487], ["O", 0.4053, 0.5641, 0.6747], ["Be", 0.7663, 0.644, 0.2725], ["Be", 0.7049, 0.6045, 0.6573], ["O", 0.549, 0.8381, 0.6193], ["O", 0.0268, 0.1685, 0.6997], ["Be", 0.1643, 0.0847, 0.3576], ["Be", 0.7542, 0.3079, 0.5251], ["Be", 0.3856, 0.0369, 0.3615], ["O", 0.5138, 0.1709, 0.3851], ["O", 0.2895, 0.5608, 0.8042], ["O", 0.2858, 0.7506, 0.6259], ["O", 0.3057, 0.1056, 0.3382], ["Be", 0.3317, 0.0206, 0.8384], ["O", 0.8832, 0.5075, 0.8925], ["Si", 0.6241, 0.6507, 0.5188], ["O", 0.5801, 0.7186, 0.8185], ["Be", 0.7707, 0.5313, 0.8643], ["O", 0.7378, 0.049, 0.5561], ["Be", 0.6191, 0.8573, 0.7754], ["Be", 0.2463, 0.5025, 0.6639], ["Si", 0.7496, 0.0915, 0.4488], ["Be", 0.7841, 0.275, 0.6945], ["O", 0.5845, 0.8731, 0.3372], ["O", 0.0296, 0.9396, 0.3422], ["O", 0.6949, 0.2048, 0.4691], ["Be", 0.4238, 0.8582, 0.5929], ["O", 0.7153, 0.7886, 0.557], ["O", 0.6101, 0.4878, 0.6976], ["Be", 0.531, 0.2166, 0.692], ["O", 0.0299, 0.7532, 0.7726], ["Be", 0.8859, 0.958, 0.8065], ["Be", 0.9394, 0.4929, 0.6787], ["O", 0.6775, 0.5896, 0.8889], ["O", 0.8468, 0.9949, 0.2935], ["O", 0.3409, 0.9213, 0.791], ["O", 0.7617, 0.5277, 0.8005], ["Be", 0.0106, 0.3524, 0.6005], ["Si", 0.9576, 0.9398, 0.2812], ["Be", 0.6776, 0.7147, 0.4138], ["Be", 0.0178, 0.5938, 0.418], ["Be", 0.3696, 0.9492, 0.5291], ["O", 0.3885, 0.403, 0.7608], ["Be", 0.9973, 0.1085, 0.6408], ["O", 0.779, 0.9184, 0.7534], ["Si", 0.4208, 0.6533, 0.8465], ["Be", 0.0323, 0.7917, 0.7056], ["Be", 0.5349, 0.3416, 0.5318], ["O", 0.3237, 0.1632, 0.8261], ["Be", 0.3849, 0.8307, 0.7496], ["O", 0.4649, 0.2523, 0.4815], ["O", 0.6682, 0.7265, 0.6732], ["Be", 0.7727, 0.5001, 0.3552], ["O", 0.1385, 0.5942, 0.3721], ["Be", 0.7052, 0.7066, 0.8453], ["O", 0.8077, 0.4835, 0.5092], ["O", 0.7893, 0.8575, 0.3882], ["Be", 0.1663, 0.5601, 0.766], ["Si", 0.0493, 0.229, 0.8554], ["O", 0.1859, 0.1717, 0.5097], ["O", 0.5839, 0.4991, 0.5473], ["O", 0.8337, 0.2101, 0.7441], ["O", 0.4558, 0.0191, 0.581], ["Be", 0.3066, 0.1426, 0.4944], ["O", 0.0847, 0.0673, 0.2471], ["Si", 0.7735, 0.1433, 0.8042], ["Be", 0.6823, 0.4426, 0.7451], ["O", 0.5296, 0.2657, 0.7525], ["Si", 0.7028, 0.9133, 0.5906], ["O", 0.1542, 0.9275, 0.8616], ["Si", 0.4676, 0.2706, 0.3419], ["O", 0.5056, 0.8158, 0.7293], ["Be", 0.1394, 0.4851, 0.4221], ["O", 0.7267, 0.6603, 0.466], ["Be", 0.4684, 0.7945, 0.484], ["O", 0.9018, 0.1269, 0.4766], ["O", 0.0283, 0.9396, 0.4513], ["Be", 0.7981, 0.5668, 0.4597], ["O", 0.8219, 0.4461, 0.7203], ["O", 0.1416, 0.0864, 0.6214], ["O", 0.0137, 0.5103, 0.8002], ["O", 0.4132, 0.7858, 0.8681], ["Be", 0.2504, 0.4197, 0.771], ["Be", 0.0717, 0.1089, 0.459], ["O", 0.4134, 0.5411, 0.8935], ["H", 0.9152, 0.5757, 0.2838], ["H", 0.1656, 0.0609, 0.236], ["H", 0.5906, 0.6746, 0.2847], ["H", 0.6029, 0.3258, 0.2663], ["H", 0.3292, 0.4936, 0.9157], ["H", 0.1396, 0.8909, 0.8989], ["H", 0.5186, 0.1333, 0.8936], ["H", 0.5809, 0.5372, 0.9016]]}, "definitions": "The barrier for holes is the channel's valence edge less the insulator's, and that for electrons is the insulator's conduction edge less the channel's. By our own rule, the glass's valence edge passes over one filled level for every 20 anions, which in oxides usually puts it 0.2 to 0.7 eV under the highest, and with nitrogen can put it further. Its conduction edge passes over up to as many empty levels that are spread over fewer than ten atoms.", "run_times": ["r²SCAN and HSE06 on the channel in our DFT code, 2 runs (3 to 12 atoms): 22 to 28 s each on 16 vCPUs (AMD EPYC, Intel Xeon).", "melt, quench and vibrations of the glass with PET-MAD, 6 runs (143 atoms): 2,353 to 3,556 s each on 4 vCPUs (AMD EPYC).", "r²SCAN relaxation of the glass in our DFT code, 6 runs (143 atoms): 131 to 321 s each on 16 vCPUs (AMD EPYC, Intel Xeon).", "levels of the glass in our DFT code, once with HSE06 and twice with dielectric-dependent PBE0, 6 runs (143 atoms): 154 to 404 s each on 16 vCPUs (AMD EPYC, Intel Xeon).", "melt and quench of the film with PET-MAD, 16 runs (166 atoms): 2,643 to 6,066 s each on 4 vCPUs (AMD EPYC).", "relaxation of the sheet on the film with PET-MAD and D3, 16 runs (202 atoms): 219 to 972 s each on 4 vCPUs (AMD EPYC, Intel Xeon).", "r²SCAN+rVV10 relaxation of the stack in our DFT code, 16 runs (202 atoms): 45 to 207 s each on 16 vCPUs (AMD EPYC, Intel Xeon)."]}